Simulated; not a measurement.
{"formula": "Cs2SO4", "space_group": "Pnma", "property": "the electronic and static permittivities, Born charges and optical vibrations at Γ", "method": {"name": "the dielectric response, starting from the crystal as relaxed in r²SCAN", "program": "our DFT code", "run_in": "r²SCAN", "as_run": ["Our DFT code calculated the response to a field and the vibrations at Γ by perturbation theory in r²SCAN, for the relaxed crystal."], "by_quantity": ["birefringence: r²SCAN, of the electrons alone, at long wavelengths; in size", "refractive index: r²SCAN, of the electrons alone, at long wavelengths"], "in_general": "Perturbation theory gives the electronic permittivity and, except in most magnets, the Born charges. Where it can't take the ground state's functional, another stands in. Harmonic vibrations give the ions' part. Against measurements, r²SCAN's electronic permittivity was typically 5% off (HSE06's 2%), at worst 31% high or 66% low, and the top frequency 3%. Across 120 crystals, r²SCAN's static permittivity was typically 4% off below 20, and 21% above. Our DFT code gives the electrons' response and force constants. A repeat uses VASP. Our own scripts take slopes where runs give only forces or Berry phases, impose symmetry and sum rules, find the modes, and apply Gonze and Lee's formulas."}, "notes": ["Our DFT code calculated the response to a field and the vibrations at Γ by perturbation theory in r²SCAN, for the relaxed crystal."], "values": {"electronic_permittivity": 2.47, "static_permittivity": 6.7, "refractive_index": 1.571, "birefringence": 0.006, "lowest_optical_vibration_at_Γ_in_cm⁻¹": 39, "highest_vibration_at_Γ_without_the_longitudinal_shift_in_cm⁻¹": 1134, "highest_vibration_at_Γ_with_the_longitudinal_shift_in_cm⁻¹": 1152}, "structure": {"cell": {"a": 8.279, "b": 6.259, "c": 10.962}, "sites": [["Cs", "4c", 0.0121, 0.25, 0.1982], ["Cs", "4c", 0.3264, 0.25, 0.9086], ["S", "4c", 0.2587, 0.25, 0.5828], ["O", "4c", 0.2026, 0.25, 0.4536], ["O", "4c", 0.4376, 0.25, 0.5881], ["O", "8d", 0.1949, 0.056, 0.6448]], "relaxed_in": "r²SCAN", "starting_structure": "a measured one from the Crystallography Open Database"}, "notes_on_the_results": {"notes": ["Electronic permittivity ε∞, with the ions held: 2.46 along a, 2.48 along b and 2.47 along c, with a mean of 2.47. Well below the gap and above the vibrations, the mean gives a refractive index of 1.571, and the birefringence is 0.006.", "Born charges in e, as means over directions: Cs1 +1.40, Cs2 +1.35, S +3.30, O1 −1.53 (principal values −2.29, −1.17 and −1.12), O2 −1.46 (principal values −2.24, −1.10 and −1.05), O3 −1.53 (principal values −2.33, −1.15 and −1.10).", "Static permittivity, with the ions free and the cell held: 6.44 along a, 7.00 along b and 6.58 along c, with a mean of 6.67. Of the 4.20 that the ions add to the mean, 1.07 comes from the vibration at 106 cm⁻¹ (kinetic energy 49% O, 27% Cs and 23% S), 0.88 from that at 98 cm⁻¹ (62% O, 23% Cs and 16% S) and 0.73 from that at 86 cm⁻¹ (73% O, 16% Cs and 11% S). The lowest vibration that adds 0.1 or more is at 70 cm⁻¹ (96% Cs), and adds 0.10. The polar vibrations' mean frequency, weighted by what each adds and taken over inverse squares, is 103 cm⁻¹. That leaves out those under 69 cm⁻¹, which together add only 0.09.", "Optical vibrations at Γ, without the longitudinal shift, run from 39 to 1134 cm⁻¹, and number 81. The lowest one's kinetic energy is 80% Cs and 16% O, and the highest one's 54% O and 46% S. With the field that a long polar wave brings, the highest frequency in any direction is 1152 cm⁻¹."]}, "run_times": {"this_calculation": ["Our DFT code, r²SCAN DFPT Γ-point phonons, permittivity and Born charges with their ground state (28 atoms, 24 k-points, 24-point k-mesh for the density and further k-points of its own for the field's response): 76 s on 16 vCPUs (AMD EPYC)."]}}